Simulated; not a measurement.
{"material": "amorphous Ca₀.₈Sc₀.₂O₁.₁ on GaN", "family": "amorphous insulators on GaN and silicon carbide", "design": {"channel": "GaN", "host": "Ca", "guest": "Sc", "share": 0.2, "nitrogen": 0}, "what": "one periodic stack of amorphous Ca₀.₈Sc₀.₂O₁.₁ and GaN(0001), with two interfaces", "formula": "Ca48Ga120Sc12H18N120O75", "method": "Quenched from the melt with the learned potential PET-MAD, and partly relaxed in r²SCAN with the channel's inner planes held. The barriers use this stack's line-up, HSE06 edges for the channel, and dielectric-dependent PBE0 edges for the vibrating glass. The channel is two mirrored halves, whose backs are capped with hydrogen and face each other across a gap.", "check_against_measurements": {"summary": "Barriers for holes were compared with 18 photoemission values from three groups, mostly of simple oxides on GaN. A change of insulator within one group's values was 0.63 eV off, against 1.03 eV for predicting no change, but among the metal oxides alone it was hardly better than predicting no change. Barriers for electrons failed the same check (1.6 eV off, no better than no change), and oxynitrides, the interface's own dipole and the other properties are unchecked.", "properties": {"barrier for holes": {"bar": "missed, with an error in a change of 0.63 eV, where 0.5 was allowed and predicting no change gives 1.03", "least_change_taken_as_resolved": "0.65 eV"}}, "failed": {"barrier for electrons": "an error in a change of 1.63 eV, against a bar of 0.50 and 1.60 for predicting no change"}}, "known_limit": "Against 12 measured cases on GaN and SiC, ten of this method's conduction edges were within about 0.8 eV, as often high as low. MgO's was about 3 eV too low, and that of an oxide of Al and Ti 1.5 eV too high. So a change in the barrier for electrons between insulators was no better than predicting none.", "caveats": ["By our own rule, a cell is partly crystallised if its cations' strongest Bragg peak is over half a perfect crystal's. Glassy ones have 0.15 to 0.4 of it, and some lie between.", "The hybrid's gaps of these glasses can miss those of real films by about 2 eV either way. Silica's is 9.9 eV against a measured 8.9 (Afanas'ev and Stesmans, 2000), and MgO's barriers on GaN are 2.3 eV for holes and 0.1 for electrons, against a measured 1.2 and 2.8 (Supardan and colleagues, 2019)."], "quench_ps": 13.8, "partly_crystallised": false, "strongest_bragg_peak_of_the_cations": 0.184, "barriers_ev": {"electrons": 1.16, "holes": 0.782}, "r2scan_gap_at_one_k_point_ev": 1.383, "largest_force_left_ev_angstrom": 0.136, "structure_from_learned_potential": {"lattice_angstrom": [[9.567, 5.524, 0.0], [-9.567, 5.524, 0.0], [0.0, 0.0, 54.732]], "sites_fractional": [["Ga", 0.0037, 0.5007, 0.5121], ["Ga", 0.1713, 0.8381, 0.5121], ["Ga", 0.9977, 0.9977, 0.5142], ["Ga", 0.1669, 0.3265, 0.5153], ["Ga", 0.3356, 0.6636, 0.5129], ["Ga", 0.3415, 0.1713, 0.5113], ["Ga", 0.5057, 0.5039, 0.5133], ["Ga", 0.6689, 0.835, 0.5049], ["Ga", 0.507, 0.0036, 0.5129], ["Ga", 0.6692, 0.3396, 0.5136], ["Ga", 0.8378, 0.6701, 0.5151], ["Ga", 0.833, 0.1692, 0.5123], ["N", 0.1713, 0.6697, 0.5012], ["N", 0.3387, 0.0013, 0.5006], ["N", 0.1661, 0.1627, 0.5017], ["N", 0.3325, 0.495, 0.5018], ["N", 0.5003, 0.8324, 0.5002], ["N", 0.5053, 0.34, 0.5002], ["N", 0.6731, 0.6693, 0.5007], ["N", 0.8362, 0.0031, 0.5005], ["N", 0.6696, 0.1718, 0.5006], ["N", 0.8379, 0.5052, 0.5014], ["N", 0.0023, 0.8358, 0.5014], ["N", 0.0049, 0.3336, 0.5014], ["Ga", 0.167, 0.667, 0.4654], ["Ga", 0.3339, 0.0001, 0.4652], ["Ga", 0.1665, 0.1666, 0.4658], ["Ga", 0.3327, 0.4983, 0.4659], ["Ga", 0.4976, 0.8332, 0.4643], ["Ga", 0.5012, 0.3342, 0.4651], ["Ga", 0.6676, 0.6642, 0.4646], ["Ga", 0.8364, 0.0028, 0.4643], ["Ga", 0.6669, 0.1679, 0.4653], ["Ga", 0.8336, 0.5005, 0.4658], ["Ga", 0.9999, 0.8335, 0.4657], ["Ga", 0.0017, 0.3339, 0.4656], ["N", 0.0, 0.5, 0.4535], ["N", 0.1667, 0.8333, 0.4535], ["N", 0.0, 0.0, 0.4535], ["N", 0.1667, 0.3333, 0.4535], ["N", 0.3333, 0.6667, 0.4535], ["N", 0.3333, 0.1667, 0.4535], ["N", 0.5, 0.5, 0.4535], ["N", 0.6667, 0.8333, 0.4535], ["N", 0.5, 0.0, 0.4535], ["N", 0.6667, 0.3333, 0.4535], ["N", 0.8333, 0.6667, 0.4535], ["N", 0.8333, 0.1667, 0.4535], ["Ga", 0.0, 0.5, 0.4177], ["Ga", 0.1667, 0.8333, 0.4177], ["Ga", 0.0, 0.0, 0.4177], ["Ga", 0.1667, 0.3333, 0.4177], ["Ga", 0.3333, 0.6667, 0.4177], ["Ga", 0.3333, 0.1667, 0.4177], ["Ga", 0.5, 0.5, 0.4177], ["Ga", 0.6667, 0.8333, 0.4177], ["Ga", 0.5, 0.0, 0.4177], ["Ga", 0.6667, 0.3333, 0.4177], ["Ga", 0.8333, 0.6667, 0.4177], ["Ga", 0.8333, 0.1667, 0.4177], ["N", 0.1667, 0.6667, 0.406], ["N", 0.3333, 1.0, 0.406], ["N", 0.1667, 0.1667, 0.406], ["N", 0.3333, 0.5, 0.406], ["N", 0.5, 0.8333, 0.406], ["N", 0.5, 0.3333, 0.406], ["N", 0.6667, 0.6667, 0.406], ["N", 0.8333, 1.0, 0.406], ["N", 0.6667, 0.1667, 0.406], ["N", 0.8333, 0.5, 0.406], ["N", 0.0, 0.8333, 0.406], ["N", 1.0, 0.3333, 0.406], ["Ga", 0.1667, 0.6667, 0.3703], ["Ga", 0.3333, 1.0, 0.3703], ["Ga", 0.1667, 0.1667, 0.3703], ["Ga", 0.3333, 0.5, 0.3703], ["Ga", 0.5, 0.8333, 0.3703], ["Ga", 0.5, 0.3333, 0.3703], ["Ga", 0.6667, 0.6667, 0.3703], ["Ga", 0.8333, 1.0, 0.3703], ["Ga", 0.6667, 0.1667, 0.3703], ["Ga", 0.8333, 0.5, 0.3703], ["Ga", 0.0, 0.8333, 0.3703], ["Ga", 1.0, 0.3333, 0.3703], ["N", 0.0, 0.5, 0.3586], ["N", 0.1667, 0.8333, 0.3586], ["N", 0.0, 0.0, 0.3586], ["N", 0.1667, 0.3333, 0.3586], ["N", 0.3333, 0.6667, 0.3586], ["N", 0.3333, 0.1667, 0.3586], ["N", 0.5, 0.5, 0.3586], ["N", 0.6667, 0.8333, 0.3586], ["N", 0.5, 0.0, 0.3586], ["N", 0.6667, 0.3333, 0.3586], ["N", 0.8333, 0.6667, 0.3586], ["N", 0.8333, 0.1667, 0.3586], ["Ga", 0.0, 0.5, 0.3228], ["Ga", 0.1667, 0.8333, 0.3228], ["Ga", 0.0, 0.0, 0.3228], ["Ga", 0.1667, 0.3333, 0.3228], ["Ga", 0.3333, 0.6667, 0.3228], ["Ga", 0.3333, 0.1667, 0.3228], ["Ga", 0.5, 0.5, 0.3228], ["Ga", 0.6667, 0.8333, 0.3228], ["Ga", 0.5, 0.0, 0.3228], ["Ga", 0.6667, 0.3333, 0.3228], ["Ga", 0.8333, 0.6667, 0.3228], ["Ga", 0.8333, 0.1667, 0.3228], ["N", 0.1667, 0.6667, 0.3111], ["N", 0.3333, 1.0, 0.3111], ["N", 0.1667, 0.1667, 0.3111], ["N", 0.3333, 0.5, 0.3111], ["N", 0.5, 0.8333, 0.3111], ["N", 0.5, 0.3333, 0.3111], ["N", 0.6667, 0.6667, 0.3111], ["N", 0.8333, 1.0, 0.3111], ["N", 0.6667, 0.1667, 0.3111], ["N", 0.8333, 0.5, 0.3111], ["N", 0.0, 0.8333, 0.3111], ["N", 1.0, 0.3333, 0.3111], ["H", 0.3333, 1.0, 0.2925], ["H", 0.1667, 0.1667, 0.2925], ["H", 0.3333, 0.5, 0.2925], ["H", 0.5, 0.8333, 0.2925], ["H", 0.6667, 0.6667, 0.2925], ["H", 0.6667, 0.1667, 0.2925], ["H", 0.8333, 0.5, 0.2925], ["H", 0.0, 0.8333, 0.2925], ["H", 1.0, 0.3333, 0.2925], ["Ga", 0.0041, 0.4999, 0.0001], ["Ga", 0.1734, 0.8295, 0.9988], ["Ga", 0.9891, 0.9948, 0.9972], ["Ga", 0.1648, 0.3317, 0.0061], ["Ga", 0.3311, 0.6626, 0.9997], ["Ga", 0.3246, 0.1616, 0.9995], ["Ga", 0.5014, 0.4962, 0.997], ["Ga", 0.6577, 0.8396, 0.998], ["Ga", 0.5022, 0.0163, 0.001], ["Ga", 0.6763, 0.3354, 0.9979], ["Ga", 0.8331, 0.6691, 0.0053], ["Ga", 0.8365, 0.1658, 0.9999], ["N", 0.1674, 0.6645, 0.0123], ["N", 0.328, 0.0001, 0.0125], ["N", 0.157, 0.1602, 0.0116], ["N", 0.3368, 0.4977, 0.0113], ["N", 0.4934, 0.8375, 0.0115], ["N", 0.5018, 0.3296, 0.0097], ["N", 0.6636, 0.6698, 0.0101], ["N", 0.8283, 0.9954, 0.0115], ["N", 0.6747, 0.1734, 0.0121], ["N", 0.8357, 0.5026, 0.0116], ["N", 0.0045, 0.8346, 0.0104], ["N", 0.9997, 0.3332, 0.0132], ["Ga", 0.1671, 0.6669, 0.0474], ["Ga", 0.3326, 0.9997, 0.0476], ["Ga", 0.1654, 0.1639, 0.0478], ["Ga", 0.3355, 0.5016, 0.0477], ["Ga", 0.4993, 0.8343, 0.047], ["Ga", 0.5007, 0.3326, 0.0462], ["Ga", 0.6645, 0.6676, 0.0472], ["Ga", 0.8327, 0.9991, 0.0469], ["Ga", 0.6678, 0.1677, 0.0475], ["Ga", 0.8333, 0.4985, 0.0478], ["Ga", 0.003, 0.8355, 0.0472], ["Ga", 0.9984, 0.333, 0.0485], ["N", 0.0, 0.5, 0.0591], ["N", 0.1667, 0.8333, 0.0591], ["N", 0.0, 0.0, 0.0591], ["N", 0.1667, 0.3333, 0.0591], ["N", 0.3333, 0.6667, 0.0591], ["N", 0.3333, 0.1667, 0.0591], ["N", 0.5, 0.5, 0.0591], ["N", 0.6667, 0.8333, 0.0591], ["N", 0.5, 0.0, 0.0591], ["N", 0.6667, 0.3333, 0.0591], ["N", 0.8333, 0.6667, 0.0591], ["N", 0.8333, 0.1667, 0.0591], ["Ga", 0.0, 0.5, 0.0949], ["Ga", 0.1667, 0.8333, 0.0949], ["Ga", 0.0, 0.0, 0.0949], ["Ga", 0.1667, 0.3333, 0.0949], ["Ga", 0.3333, 0.6667, 0.0949], ["Ga", 0.3333, 0.1667, 0.0949], ["Ga", 0.5, 0.5, 0.0949], ["Ga", 0.6667, 0.8333, 0.0949], ["Ga", 0.5, 0.0, 0.0949], ["Ga", 0.6667, 0.3333, 0.0949], ["Ga", 0.8333, 0.6667, 0.0949], ["Ga", 0.8333, 0.1667, 0.0949], ["N", 0.1667, 0.6667, 0.1066], ["N", 0.3333, 1.0, 0.1066], ["N", 0.1667, 0.1667, 0.1066], ["N", 0.3333, 0.5, 0.1066], ["N", 0.5, 0.8333, 0.1066], ["N", 0.5, 0.3333, 0.1066], ["N", 0.6667, 0.6667, 0.1066], ["N", 0.8333, 1.0, 0.1066], ["N", 0.6667, 0.1667, 0.1066], ["N", 0.8333, 0.5, 0.1066], ["N", 0.0, 0.8333, 0.1066], ["N", 1.0, 0.3333, 0.1066], ["Ga", 0.1667, 0.6667, 0.1424], ["Ga", 0.3333, 1.0, 0.1424], ["Ga", 0.1667, 0.1667, 0.1424], ["Ga", 0.3333, 0.5, 0.1424], ["Ga", 0.5, 0.8333, 0.1424], ["Ga", 0.5, 0.3333, 0.1424], ["Ga", 0.6667, 0.6667, 0.1424], ["Ga", 0.8333, 1.0, 0.1424], ["Ga", 0.6667, 0.1667, 0.1424], ["Ga", 0.8333, 0.5, 0.1424], ["Ga", 0.0, 0.8333, 0.1424], ["Ga", 1.0, 0.3333, 0.1424], ["N", 0.0, 0.5, 0.1541], ["N", 0.1667, 0.8333, 0.1541], ["N", 0.0, 0.0, 0.1541], ["N", 0.1667, 0.3333, 0.1541], ["N", 0.3333, 0.6667, 0.1541], ["N", 0.3333, 0.1667, 0.1541], ["N", 0.5, 0.5, 0.1541], ["N", 0.6667, 0.8333, 0.1541], ["N", 0.5, 0.0, 0.1541], ["N", 0.6667, 0.3333, 0.1541], ["N", 0.8333, 0.6667, 0.1541], ["N", 0.8333, 0.1667, 0.1541], ["Ga", 0.0, 0.5, 0.1898], ["Ga", 0.1667, 0.8333, 0.1898], ["Ga", 0.0, 0.0, 0.1898], ["Ga", 0.1667, 0.3333, 0.1898], ["Ga", 0.3333, 0.6667, 0.1898], ["Ga", 0.3333, 0.1667, 0.1898], ["Ga", 0.5, 0.5, 0.1898], ["Ga", 0.6667, 0.8333, 0.1898], ["Ga", 0.5, 0.0, 0.1898], ["Ga", 0.6667, 0.3333, 0.1898], ["Ga", 0.8333, 0.6667, 0.1898], ["Ga", 0.8333, 0.1667, 0.1898], ["N", 0.1667, 0.6667, 0.2015], ["N", 0.3333, 1.0, 0.2015], ["N", 0.1667, 0.1667, 0.2015], ["N", 0.3333, 0.5, 0.2015], ["N", 0.5, 0.8333, 0.2015], ["N", 0.5, 0.3333, 0.2015], ["N", 0.6667, 0.6667, 0.2015], ["N", 0.8333, 1.0, 0.2015], ["N", 0.6667, 0.1667, 0.2015], ["N", 0.8333, 0.5, 0.2015], ["N", 0.0, 0.8333, 0.2015], ["N", 1.0, 0.3333, 0.2015], ["H", 0.3333, 1.0, 0.2201], ["H", 0.1667, 0.1667, 0.2201], ["H", 0.3333, 0.5, 0.2201], ["H", 0.5, 0.8333, 0.2201], ["H", 0.6667, 0.6667, 0.2201], ["H", 0.6667, 0.1667, 0.2201], ["H", 0.8333, 0.5, 0.2201], ["H", 0.0, 0.8333, 0.2201], ["H", 1.0, 0.3333, 0.2201], ["O", 0.3514, 0.6657, 0.5462], ["O", 0.5893, 0.611, 0.788], ["Ca", 0.0092, 0.1534, 0.7743], ["Ca", 0.6556, 0.6666, 0.8782], ["Sc", 0.9348, 0.9825, 0.6889], ["Sc", 0.0122, 0.6666, 0.5622], ["Sc", 0.9518, 0.1372, 0.5682], ["O", 0.1613, 0.2995, 0.5498], ["Ca", 0.7615, 0.6449, 0.6615], ["O", 0.5401, 0.7524, 0.8611], ["Sc", 0.4954, 0.1382, 0.6213], ["Ca", 0.7434, 0.3957, 0.9042], ["Sc", 0.4281, 0.8665, 0.9558], ["O", 0.302, 0.0565, 0.6411], ["O", 0.5313, 0.5371, 0.5461], ["O", 0.379, 0.2125, 0.5956], ["O", 0.1638, 0.1895, 0.8023], ["O", 0.0819, 0.9908, 0.6009], ["O", 0.2722, 0.5225, 0.8086], ["Ca", 0.1793, 0.0344, 0.5632], ["Ca", 0.789, 0.169, 0.6799], ["O", 0.6189, 0.854, 0.9654], ["Ca", 0.4661, 0.5164, 0.6318], ["O", 0.9463, 0.8002, 0.6839], ["Ca", 0.9758, 0.7773, 0.727], ["O", 0.773, 0.3777, 0.6871], ["O", 0.6225, 0.1181, 0.6473], ["Ca", 0.5395, 0.7034, 0.5663], ["O", 0.0377, 0.3463, 0.8497], ["O", 0.9316, 0.6554, 0.5948], ["Sc", 0.1239, 0.3285, 0.8188], ["O", 0.8657, 0.1748, 0.9673], ["Ca", 0.8218, 0.171, 0.6183], ["Ca", 0.7237, 0.1924, 0.778], ["O", 0.7797, 0.3697, 0.8661], ["O", 0.9608, 0.9582, 0.9644], ["O", 0.5853, 0.4344, 0.8879], ["O", 0.6966, 0.6762, 0.62], ["O", 0.7786, 0.1824, 0.9171], ["O", 0.3893, 0.8041, 0.9225], ["O", 0.3932, 0.5718, 0.5955], ["O", 0.9772, 0.994, 0.5483], ["O", 0.8499, 0.5351, 0.6412], ["O", 0.9285, 0.3344, 0.6488], ["Ca", 0.5526, 0.8795, 0.8925], ["Ca", 0.4297, 0.0612, 0.7252], ["O", 0.3362, 0.6588, 0.9663], ["Sc", 0.6207, 0.3871, 0.8529], ["Ca", 0.5224, 0.1649, 0.5665], ["O", 0.1755, 0.3089, 0.7491], ["O", 0.0128, 0.4795, 0.9678], ["Ca", 0.1534, 0.8382, 0.6141], ["Sc", 0.775, 0.0566, 0.7304], ["Ca", 0.9424, 0.3218, 0.8853], ["Ca", 0.6989, 0.8681, 0.6305], ["Ca", 0.2001, 0.162, 0.7237], ["O", 0.9638, 0.4686, 0.918], ["Ca", 0.8802, 0.3895, 0.8272], ["Ca", 0.345, 0.7263, 0.6199], ["O", 0.1848, 0.9782, 0.743], ["Ca", 0.0128, 0.5179, 0.6193], ["O", 0.4989, 0.093, 0.7643], ["Ca", 0.5506, 0.4784, 0.7161], ["O", 0.291, 0.1594, 0.9666], ["Sc", 0.8603, 0.322, 0.9475], ["O", 0.1694, 0.8441, 0.5469], ["O", 0.8009, 0.986, 0.5937], ["Ca", 0.8689, 0.8232, 0.585], ["Ca", 0.5183, 0.6604, 0.9416], ["Ca", 0.2584, 0.6939, 0.7231], ["Ca", 0.4924, 0.639, 0.825], ["O", 0.8381, 0.1661, 0.5456], ["O", 0.5577, 0.3378, 0.6383], ["Ca", 0.0984, 0.29, 0.6677], ["O", 0.4726, 0.6242, 0.7269], ["O", 0.7056, 0.977, 0.7643], ["Ca", 0.1491, 0.6518, 0.7938], ["Ca", 0.1841, 0.4923, 0.5706], ["O", 0.8411, 0.257, 0.7429], ["Ca", 0.4564, 0.8809, 0.7756], ["O", 0.362, 0.1833, 0.5443], ["O", 0.291, 0.8717, 0.7986], ["O", 0.7531, 0.5964, 0.7364], ["O", 0.9889, 0.3073, 0.5912], ["O", 0.4232, 0.2482, 0.7109], ["Sc", 0.7315, 0.3444, 0.6526], ["Ca", 0.7981, 0.9948, 0.9409], ["Ca", 0.8334, 0.3325, 0.5662], ["O", 0.1426, 0.1008, 0.6827], ["Ca", 0.8069, 0.4314, 0.7271], ["Sc", 0.7137, 0.5374, 0.8043], ["O", 0.5338, 0.5138, 0.6751], ["Ca", 0.0596, 0.3768, 0.7257], ["O", 0.5204, 0.9949, 0.5456], ["O", 0.2869, 0.6719, 0.7617], ["O", 0.9542, 0.176, 0.7032], ["O", 0.013, 0.506, 0.5462], ["O", 0.8354, 0.0071, 0.6599], ["O", 0.6744, 0.8008, 0.9126], ["Ca", 0.2854, 0.0483, 0.7823], ["Ca", 0.417, 0.6157, 0.6862], ["Ca", 0.1739, 0.9073, 0.673], ["O", 0.4059, 0.9491, 0.6028], ["O", 0.9449, 0.2782, 0.799], ["O", 0.1724, 0.6691, 0.5898], ["O", 0.9062, 0.5735, 0.8027], ["O", 0.8598, 0.9231, 0.7249], ["O", 0.858, 0.6914, 0.5484], ["Ca", 0.715, 0.4929, 0.6064], ["O", 0.4959, 0.056, 0.9683], ["Ca", 0.151, 0.625, 0.9403], ["O", 0.49, 0.748, 0.6504], ["Ca", 0.6755, 0.7441, 0.7508], ["Ca", 0.3446, 0.8368, 0.5655], ["Ca", 0.026, 0.5554, 0.6769], ["Ca", 0.3937, 0.2655, 0.6703], ["Ca", 0.3776, 0.3617, 0.5663], ["O", 0.262, 0.3167, 0.6408], ["Sc", 0.2286, 0.1544, 0.6205], ["O", 0.0261, 0.5892, 0.7192], ["O", 0.514, 0.4902, 0.964], ["Ca", 0.4972, 0.2896, 0.9522], ["O", 0.6252, 0.0236, 0.7065], ["O", 0.7097, 0.3516, 0.964], ["Ca", 0.3449, 0.5065, 0.7684], ["O", 0.6878, 0.2628, 0.601], ["O", 0.3169, 0.8739, 0.6969], ["O", 0.6501, 0.3423, 0.8177], ["Ca", 0.4935, 0.9284, 0.6724], ["O", 0.1856, 0.49, 0.6902], ["O", 0.6725, 0.3471, 0.5466], ["O", 0.1993, 0.8226, 0.965], ["O", 0.1633, 0.7074, 0.6443], ["Ca", 0.1451, 0.9711, 0.9489], ["O", 0.6582, 0.5693, 0.8393]]}, "structure_after_r2scan": {"lattice_angstrom": [[9.567, 5.524, 0.0], [-9.567, 5.524, 0.0], [0.0, 0.0, 54.732]], "sites_fractional": [["Ga", 1.0, 0.5003, 0.5126], ["Ga", 0.1679, 0.8371, 0.5128], ["Ga", 0.9944, 0.9982, 0.514], ["Ga", 0.1631, 0.3261, 0.5156], ["Ga", 0.3323, 0.6626, 0.5137], ["Ga", 0.3374, 0.1708, 0.5116], ["Ga", 0.5021, 0.5026, 0.5139], ["Ga", 0.6665, 0.8347, 0.5055], ["Ga", 0.5025, 0.0025, 0.5132], ["Ga", 0.6657, 0.3379, 0.5135], ["Ga", 0.8354, 0.6704, 0.5153], ["Ga", 0.8294, 0.1688, 0.5127], ["N", 0.1684, 0.669, 0.5015], ["N", 0.3347, 0.0008, 0.5008], ["N", 0.1631, 0.1632, 0.5016], ["N", 0.3299, 0.4949, 0.502], ["N", 0.4975, 0.8316, 0.5006], ["N", 0.502, 0.3392, 0.5003], ["N", 0.6699, 0.6684, 0.501], ["N", 0.833, 0.0033, 0.5005], ["N", 0.6658, 0.1698, 0.5006], ["N", 0.8348, 0.5047, 0.5015], ["N", 0.9999, 0.8358, 0.5015], ["N", 0.0013, 0.3333, 0.5017], ["Ga", 0.1668, 0.6671, 0.4657], ["Ga", 0.3333, 1.0, 0.4654], ["Ga", 0.1662, 0.1668, 0.4659], ["Ga", 0.3322, 0.4983, 0.4662], ["Ga", 0.4973, 0.8332, 0.4647], ["Ga", 0.5007, 0.3342, 0.4653], ["Ga", 0.6674, 0.6641, 0.4649], ["Ga", 0.8359, 0.0028, 0.4645], ["Ga", 0.6664, 0.1676, 0.4655], ["Ga", 0.8333, 0.5006, 0.4659], ["Ga", 0.9998, 0.8335, 0.4659], ["Ga", 0.0013, 0.3339, 0.4659], ["N", 0.0, 0.5, 0.4535], ["N", 0.1667, 0.8333, 0.4535], ["N", 0.0, 0.0, 0.4535], ["N", 0.1667, 0.3333, 0.4535], ["N", 0.3333, 0.6667, 0.4535], ["N", 0.3333, 0.1667, 0.4535], ["N", 0.5, 0.5, 0.4535], ["N", 0.6667, 0.8333, 0.4535], ["N", 0.5, 0.0, 0.4535], ["N", 0.6667, 0.3333, 0.4535], ["N", 0.8333, 0.6667, 0.4535], ["N", 0.8333, 0.1667, 0.4535], ["Ga", 0.0, 0.5, 0.4177], ["Ga", 0.1667, 0.8333, 0.4177], ["Ga", 0.0, 0.0, 0.4177], ["Ga", 0.1667, 0.3333, 0.4177], ["Ga", 0.3333, 0.6667, 0.4177], ["Ga", 0.3333, 0.1667, 0.4177], ["Ga", 0.5, 0.5, 0.4177], ["Ga", 0.6667, 0.8333, 0.4177], ["Ga", 0.5, 0.0, 0.4177], ["Ga", 0.6667, 0.3333, 0.4177], ["Ga", 0.8333, 0.6667, 0.4177], ["Ga", 0.8333, 0.1667, 0.4177], ["N", 0.1667, 0.6667, 0.406], ["N", 0.3333, 1.0, 0.406], ["N", 0.1667, 0.1667, 0.406], ["N", 0.3333, 0.5, 0.406], ["N", 0.5, 0.8333, 0.406], ["N", 0.5, 0.3333, 0.406], ["N", 0.6667, 0.6667, 0.406], ["N", 0.8333, 1.0, 0.406], ["N", 0.6667, 0.1667, 0.406], ["N", 0.8333, 0.5, 0.406], ["N", 0.0, 0.8333, 0.406], ["N", 1.0, 0.3333, 0.406], ["Ga", 0.1667, 0.6667, 0.3703], ["Ga", 0.3333, 1.0, 0.3703], ["Ga", 0.1667, 0.1667, 0.3703], ["Ga", 0.3333, 0.5, 0.3703], ["Ga", 0.5, 0.8333, 0.3703], ["Ga", 0.5, 0.3333, 0.3703], ["Ga", 0.6667, 0.6667, 0.3703], ["Ga", 0.8333, 1.0, 0.3703], ["Ga", 0.6667, 0.1667, 0.3703], ["Ga", 0.8333, 0.5, 0.3703], ["Ga", 0.0, 0.8333, 0.3703], ["Ga", 1.0, 0.3333, 0.3703], ["N", 0.0, 0.5, 0.3586], ["N", 0.1667, 0.8333, 0.3586], ["N", 0.0, 0.0, 0.3586], ["N", 0.1667, 0.3333, 0.3586], ["N", 0.3333, 0.6667, 0.3586], ["N", 0.3333, 0.1667, 0.3586], ["N", 0.5, 0.5, 0.3586], ["N", 0.6667, 0.8333, 0.3586], ["N", 0.5, 0.0, 0.3586], ["N", 0.6667, 0.3333, 0.3586], ["N", 0.8333, 0.6667, 0.3586], ["N", 0.8333, 0.1667, 0.3586], ["Ga", 0.0, 0.5, 0.3228], ["Ga", 0.1667, 0.8333, 0.3228], ["Ga", 0.0, 0.0, 0.3228], ["Ga", 0.1667, 0.3333, 0.3228], ["Ga", 0.3333, 0.6667, 0.3228], ["Ga", 0.3333, 0.1667, 0.3228], ["Ga", 0.5, 0.5, 0.3228], ["Ga", 0.6667, 0.8333, 0.3228], ["Ga", 0.5, 0.0, 0.3228], ["Ga", 0.6667, 0.3333, 0.3228], ["Ga", 0.8333, 0.6667, 0.3228], ["Ga", 0.8333, 0.1667, 0.3228], ["N", 0.1667, 0.6667, 0.3111], ["N", 0.3333, 1.0, 0.3111], ["N", 0.1667, 0.1667, 0.3111], ["N", 0.3333, 0.5, 0.3111], ["N", 0.5, 0.8333, 0.3111], ["N", 0.5, 0.3333, 0.3111], ["N", 0.6667, 0.6667, 0.3111], ["N", 0.8333, 1.0, 0.3111], ["N", 0.6667, 0.1667, 0.3111], ["N", 0.8333, 0.5, 0.3111], ["N", 0.0, 0.8333, 0.3111], ["N", 1.0, 0.3333, 0.3111], ["H", 0.3333, 1.0, 0.2925], ["H", 0.1667, 0.1667, 0.2925], ["H", 0.3333, 0.5, 0.2925], ["H", 0.5, 0.8333, 0.2925], ["H", 0.6667, 0.6667, 0.2925], ["H", 0.6667, 0.1667, 0.2925], ["H", 0.8333, 0.5, 0.2925], ["H", 0.0, 0.8333, 0.2925], ["H", 1.0, 0.3333, 0.2925], ["Ga", 0.004, 0.499, 0.0004], ["Ga", 0.1744, 0.8291, 0.9986], ["Ga", 0.9901, 0.9933, 0.9969], ["Ga", 0.1645, 0.3304, 0.0055], ["Ga", 0.3309, 0.6606, 0.9999], ["Ga", 0.3292, 0.1634, 0.9984], ["Ga", 0.5023, 0.4949, 0.9976], ["Ga", 0.658, 0.8378, 0.9982], ["Ga", 0.5035, 0.0141, 0.0006], ["Ga", 0.6752, 0.3326, 0.9968], ["Ga", 0.8334, 0.6681, 0.0051], ["Ga", 0.8378, 0.1637, 0.0003], ["N", 0.1678, 0.6642, 0.0123], ["N", 0.3297, 0.0007, 0.012], ["N", 0.1597, 0.1601, 0.0109], ["N", 0.3367, 0.4959, 0.0114], ["N", 0.4937, 0.8358, 0.0116], ["N", 0.5036, 0.3291, 0.0099], ["N", 0.6643, 0.669, 0.0104], ["N", 0.8293, 0.993, 0.0116], ["N", 0.6755, 0.1725, 0.0119], ["N", 0.8345, 0.5005, 0.0112], ["N", 0.0052, 0.8332, 0.0105], ["N", 0.0003, 0.3322, 0.0134], ["Ga", 0.1672, 0.6671, 0.0474], ["Ga", 0.3328, 1.0, 0.0472], ["Ga", 0.1658, 0.1639, 0.0473], ["Ga", 0.3352, 0.501, 0.0477], ["Ga", 0.4992, 0.8344, 0.047], ["Ga", 0.5009, 0.3322, 0.0461], ["Ga", 0.6646, 0.6675, 0.0471], ["Ga", 0.8328, 0.9987, 0.0469], ["Ga", 0.6678, 0.1678, 0.0472], ["Ga", 0.8328, 0.498, 0.0475], ["Ga", 0.003, 0.8354, 0.0471], ["Ga", 0.9987, 0.3329, 0.0484], ["N", 0.0, 0.5, 0.0591], ["N", 0.1667, 0.8333, 0.0591], ["N", 0.0, 0.0, 0.0591], ["N", 0.1667, 0.3333, 0.0591], ["N", 0.3333, 0.6667, 0.0591], ["N", 0.3333, 0.1667, 0.0591], ["N", 0.5, 0.5, 0.0591], ["N", 0.6667, 0.8333, 0.0591], ["N", 0.5, 0.0, 0.0591], ["N", 0.6667, 0.3333, 0.0591], ["N", 0.8333, 0.6667, 0.0591], ["N", 0.8333, 0.1667, 0.0591], ["Ga", 0.0, 0.5, 0.0949], ["Ga", 0.1667, 0.8333, 0.0949], ["Ga", 0.0, 0.0, 0.0949], ["Ga", 0.1667, 0.3333, 0.0949], ["Ga", 0.3333, 0.6667, 0.0949], ["Ga", 0.3333, 0.1667, 0.0949], ["Ga", 0.5, 0.5, 0.0949], ["Ga", 0.6667, 0.8333, 0.0949], ["Ga", 0.5, 0.0, 0.0949], ["Ga", 0.6667, 0.3333, 0.0949], ["Ga", 0.8333, 0.6667, 0.0949], ["Ga", 0.8333, 0.1667, 0.0949], ["N", 0.1667, 0.6667, 0.1066], ["N", 0.3333, 1.0, 0.1066], ["N", 0.1667, 0.1667, 0.1066], ["N", 0.3333, 0.5, 0.1066], ["N", 0.5, 0.8333, 0.1066], ["N", 0.5, 0.3333, 0.1066], ["N", 0.6667, 0.6667, 0.1066], ["N", 0.8333, 1.0, 0.1066], ["N", 0.6667, 0.1667, 0.1066], ["N", 0.8333, 0.5, 0.1066], ["N", 0.0, 0.8333, 0.1066], ["N", 1.0, 0.3333, 0.1066], ["Ga", 0.1667, 0.6667, 0.1424], ["Ga", 0.3333, 1.0, 0.1424], ["Ga", 0.1667, 0.1667, 0.1424], ["Ga", 0.3333, 0.5, 0.1424], ["Ga", 0.5, 0.8333, 0.1424], ["Ga", 0.5, 0.3333, 0.1424], ["Ga", 0.6667, 0.6667, 0.1424], ["Ga", 0.8333, 1.0, 0.1424], ["Ga", 0.6667, 0.1667, 0.1424], ["Ga", 0.8333, 0.5, 0.1424], ["Ga", 0.0, 0.8333, 0.1424], ["Ga", 1.0, 0.3333, 0.1424], ["N", 0.0, 0.5, 0.1541], ["N", 0.1667, 0.8333, 0.1541], ["N", 0.0, 0.0, 0.1541], ["N", 0.1667, 0.3333, 0.1541], ["N", 0.3333, 0.6667, 0.1541], ["N", 0.3333, 0.1667, 0.1541], ["N", 0.5, 0.5, 0.1541], ["N", 0.6667, 0.8333, 0.1541], ["N", 0.5, 0.0, 0.1541], ["N", 0.6667, 0.3333, 0.1541], ["N", 0.8333, 0.6667, 0.1541], ["N", 0.8333, 0.1667, 0.1541], ["Ga", 0.0, 0.5, 0.1898], ["Ga", 0.1667, 0.8333, 0.1898], ["Ga", 0.0, 0.0, 0.1898], ["Ga", 0.1667, 0.3333, 0.1898], ["Ga", 0.3333, 0.6667, 0.1898], ["Ga", 0.3333, 0.1667, 0.1898], ["Ga", 0.5, 0.5, 0.1898], ["Ga", 0.6667, 0.8333, 0.1898], ["Ga", 0.5, 0.0, 0.1898], ["Ga", 0.6667, 0.3333, 0.1898], ["Ga", 0.8333, 0.6667, 0.1898], ["Ga", 0.8333, 0.1667, 0.1898], ["N", 0.1667, 0.6667, 0.2015], ["N", 0.3333, 1.0, 0.2015], ["N", 0.1667, 0.1667, 0.2015], ["N", 0.3333, 0.5, 0.2015], ["N", 0.5, 0.8333, 0.2015], ["N", 0.5, 0.3333, 0.2015], ["N", 0.6667, 0.6667, 0.2015], ["N", 0.8333, 1.0, 0.2015], ["N", 0.6667, 0.1667, 0.2015], ["N", 0.8333, 0.5, 0.2015], ["N", 0.0, 0.8333, 0.2015], ["N", 1.0, 0.3333, 0.2015], ["H", 0.3333, 1.0, 0.2201], ["H", 0.1667, 0.1667, 0.2201], ["H", 0.3333, 0.5, 0.2201], ["H", 0.5, 0.8333, 0.2201], ["H", 0.6667, 0.6667, 0.2201], ["H", 0.6667, 0.1667, 0.2201], ["H", 0.8333, 0.5, 0.2201], ["H", 0.0, 0.8333, 0.2201], ["H", 1.0, 0.3333, 0.2201], ["O", 0.3425, 0.6624, 0.547], ["O", 0.6016, 0.5912, 0.7938], ["Ca", 0.9792, 0.1123, 0.7741], ["Ca", 0.6351, 0.619, 0.8824], ["Sc", 0.9185, 0.973, 0.6899], ["Sc", 0.0018, 0.6629, 0.5635], ["Sc", 0.9325, 0.1266, 0.569], ["O", 0.1538, 0.3008, 0.5499], ["Ca", 0.7371, 0.6373, 0.6631], ["O", 0.5056, 0.6852, 0.8643], ["Sc", 0.4806, 0.1273, 0.6226], ["Ca", 0.7419, 0.3534, 0.9069], ["Sc", 0.4232, 0.8597, 0.9556], ["O", 0.2817, 0.0431, 0.6416], ["O", 0.5207, 0.5325, 0.5467], ["O", 0.3644, 0.2005, 0.5959], ["O", 0.1353, 0.1375, 0.8018], ["O", 0.0677, 0.9792, 0.6009], ["O", 0.2579, 0.4784, 0.8091], ["Ca", 0.1667, 0.0303, 0.5634], ["Ca", 0.765, 0.1487, 0.6808], ["O", 0.6193, 0.8494, 0.9656], ["Ca", 0.4407, 0.5108, 0.6359], ["O", 0.9232, 0.7889, 0.6847], ["Ca", 0.9346, 0.7542, 0.7262], ["O", 0.7401, 0.3498, 0.6908], ["O", 0.6042, 0.1045, 0.6485], ["Ca", 0.5276, 0.6956, 0.568], ["O", 0.0294, 0.301, 0.8508], ["O", 0.9038, 0.6327, 0.5955], ["Sc", 0.1072, 0.2828, 0.8187], ["O", 0.8759, 0.1689, 0.9682], ["Ca", 0.8055, 0.1655, 0.6191], ["Ca", 0.7064, 0.1625, 0.7798], ["O", 0.7772, 0.3344, 0.8687], ["O", 0.9671, 0.9556, 0.9641], ["O", 0.572, 0.3846, 0.8936], ["O", 0.6754, 0.6681, 0.6218], ["O", 0.7903, 0.1716, 0.9188], ["O", 0.3819, 0.7915, 0.9224], ["O", 0.3759, 0.562, 0.5966], ["O", 0.9696, 0.9965, 0.5478], ["O", 0.8252, 0.524, 0.6441], ["O", 0.906, 0.3254, 0.6504], ["Ca", 0.5307, 0.837, 0.8911], ["Ca", 0.4469, 0.0584, 0.7249], ["O", 0.3339, 0.6537, 0.9666], ["Sc", 0.6153, 0.3472, 0.8567], ["Ca", 0.5108, 0.1637, 0.5668], ["O", 0.1495, 0.2724, 0.7494], ["O", 0.0145, 0.4779, 0.9683], ["Ca", 0.1487, 0.8367, 0.6154], ["Sc", 0.7581, 0.034, 0.7315], ["Ca", 0.9523, 0.3023, 0.8868], ["Ca", 0.6759, 0.8604, 0.6319], ["Ca", 0.1838, 0.1236, 0.7262], ["O", 0.9701, 0.453, 0.9186], ["Ca", 0.8707, 0.3483, 0.8298], ["Ca", 0.3238, 0.7103, 0.6216], ["O", 0.1579, 0.9214, 0.7443], ["Ca", 0.9884, 0.515, 0.6211], ["O", 0.48, 0.0603, 0.7653], ["Ca", 0.5397, 0.4528, 0.7173], ["O", 0.3051, 0.165, 0.9653], ["Sc", 0.8679, 0.3145, 0.9487], ["O", 0.162, 0.8402, 0.5475], ["O", 0.7837, 0.9756, 0.5941], ["Ca", 0.8524, 0.8102, 0.588], ["Ca", 0.5143, 0.6561, 0.9427], ["Ca", 0.2028, 0.7415, 0.7332], ["Ca", 0.4732, 0.5859, 0.8276], ["O", 0.8256, 0.1647, 0.546], ["O", 0.5355, 0.3214, 0.6404], ["Ca", 0.0732, 0.2679, 0.6676], ["O", 0.464, 0.5857, 0.7334], ["O", 0.6931, 0.9526, 0.7661], ["Ca", 0.1434, 0.6206, 0.7988], ["Ca", 0.1693, 0.4858, 0.5717], ["O", 0.8224, 0.2329, 0.7448], ["Ca", 0.4439, 0.8515, 0.7774], ["O", 0.3504, 0.1826, 0.5445], ["O", 0.2844, 0.8431, 0.8017], ["O", 0.7359, 0.5723, 0.739], ["O", 0.9731, 0.2975, 0.5916], ["O", 0.4036, 0.2231, 0.7125], ["Sc", 0.7105, 0.3327, 0.6557], ["Ca", 0.7979, 0.987, 0.9408], ["Ca", 0.8227, 0.3327, 0.5673], ["O", 0.1257, 0.0872, 0.6847], ["Ca", 0.7949, 0.4121, 0.73], ["Sc", 0.7142, 0.511, 0.81], ["O", 0.5079, 0.5024, 0.6779], ["Ca", 0.0482, 0.3589, 0.7262], ["O", 0.5036, 0.9911, 0.546], ["O", 0.2608, 0.6456, 0.7634], ["O", 0.9272, 0.1558, 0.7042], ["O", 0.0037, 0.5052, 0.5466], ["O", 0.8274, 0.002, 0.6597], ["O", 0.6644, 0.78, 0.9129], ["Ca", 0.2626, 0.0086, 0.7842], ["Ca", 0.3928, 0.6039, 0.6939], ["Ca", 0.1522, 0.8931, 0.6737], ["O", 0.3932, 0.9345, 0.6051], ["O", 0.9282, 0.2392, 0.8005], ["O", 0.1552, 0.6635, 0.5908], ["O", 0.9045, 0.5404, 0.8079], ["O", 0.8493, 0.9088, 0.7268], ["O", 0.8539, 0.6932, 0.5485], ["Ca", 0.6883, 0.4783, 0.6095], ["O", 0.5016, 0.0484, 0.968], ["Ca", 0.1494, 0.6191, 0.94], ["O", 0.4675, 0.7313, 0.6525], ["Ca", 0.6615, 0.7124, 0.7562], ["Ca", 0.3353, 0.8316, 0.567], ["Ca", 0.0157, 0.5399, 0.6785], ["Ca", 0.3681, 0.2506, 0.672], ["Ca", 0.3651, 0.358, 0.5673], ["O", 0.2408, 0.3011, 0.6413], ["Sc", 0.2145, 0.1445, 0.6206], ["O", 0.0026, 0.5752, 0.7194], ["O", 0.5175, 0.4918, 0.9646], ["Ca", 0.5039, 0.3063, 0.948], ["O", 0.606, 0.9948, 0.7073], ["O", 0.7081, 0.344, 0.9629], ["Ca", 0.3163, 0.4759, 0.7668], ["O", 0.6694, 0.2537, 0.6016], ["O", 0.2987, 0.8702, 0.6985], ["O", 0.6414, 0.3085, 0.8216], ["Ca", 0.4641, 0.9089, 0.6729], ["O", 0.164, 0.4601, 0.69], ["O", 0.6636, 0.341, 0.5463], ["O", 0.2022, 0.823, 0.9648], ["O", 0.1446, 0.6997, 0.6459], ["Ca", 0.1533, 0.9755, 0.9484], ["O", 0.6518, 0.5303, 0.8449]]}, "definitions": "The barrier for holes is the channel's valence edge less the insulator's, and that for electrons is the insulator's conduction edge less the channel's. By our own rule, the glass's valence edge passes over one filled level for every 20 anions, which in oxides usually puts it 0.2 to 0.7 eV under the highest, and with nitrogen can put it further. Its conduction edge passes over up to as many empty levels that are spread over fewer than ten atoms.", "run_times": ["r²SCAN and HSE06 on the channel's crystal (4 atoms): 11 s on 16 vCPUs (Intel Xeon).", "melt, quench and vibrations of the glass with PET-MAD, 6 runs (105 atoms): 1,685 to 2,593 s each on 4 vCPUs (AMD EPYC).", "r²SCAN relaxation of the glass in the DFT code, 6 runs (105 atoms): 153 to 380 s each on 16 vCPUs (AMD EPYC, Intel Xeon).", "levels of the glass in the DFT code, once with HSE06 and twice with dielectric-dependent PBE0, 6 runs (105 atoms): 327 to 569 s each on 16 vCPUs (AMD EPYC, Intel Xeon).", "melt and quench of the insulator on the channel with PET-MAD, 10 runs (303 atoms): 678 to 3,423 s each on 16 vCPUs (AMD EPYC, Intel Xeon).", "r²SCAN relaxation of the stack in the DFT code, 10 runs (393 atoms): 610 to 967 s each on 16 vCPUs (AMD EPYC, Intel Xeon)."]}